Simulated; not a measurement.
{"formula": "Sc3Ge7", "space_group": "Cmmm", "property": "plasma frequency and Fermi velocity", "method": {"name": "r²SCAN", "program": "The DFT code and BoltzTraP2 26.3.1", "known_error": "In our tests on 28 metals, its plasma frequencies missed the measured ones by 13% in the median and were mostly too high, most of all in the magnets Fe and FeSn, at 1.7 and 2.6 times the measured."}, "notes": ["BoltzTraP2 interpolated the bands from 3653 irreducible k-points. The sums over the Fermi surface are at 300 K, without spin–orbit coupling. The plasma frequency is Drude's, unscreened. All electrons are taken to have one mean free path λ, which isn't calculated. Correlations that make electrons heavier are left out."], "structure": {"cell": {"a": 3.843, "b": 24.123, "c": 3.91}, "sites": [["Sc", "2a", 0, 0, 0], ["Sc", "4j", 0, 0.3144, 0.5], ["Ge", "2c", 0.5, 0, 0.5], ["Ge", "4i", 0, 0.2156, 0], ["Ge", "4i", 0, 0.4045, 0], ["Ge", "4j", 0, 0.0944, 0.5]], "relaxed_in": "r²SCAN", "starting_structure": "a calculated one from the Open Quantum Materials Database"}, "values": {"plasma_frequency_eV": 4.6, "rms_fermi_velocity_1e5_m_per_s": 6.87, "resistivity_times_mean_free_path_1e-16_ohm_m2": 17.3, "lowest_plasma_frequency_eV": 3.13, "highest_plasma_frequency_eV": 5.46, "resistivity_times_mean_free_path_along_best_axis_1e-16_ohm_m2": 12.9, "resistivity_times_mean_free_path_along_worst_axis_1e-16_ohm_m2": 31.3}, "ground_state": {"method": "r²SCAN", "program": "dft", "energy_above_hull_meV_per_atom": 83, "magnetic_order": "none"}, "notes_on_the_results": {"notes": ["The plasma frequency is 5.46 eV along a, 4.88 along c and 3.13 along b, with a root mean square of 4.60.", "The resistivity times λ is 12.9 × 10⁻¹⁶ Ω m² along a, 15.7 along c and 31.3 along b, with a harmonic mean of 17.3."]}, "run_times": {"this_property": ["r²SCAN single point with band energies, 8 runs (10 atoms, 240 k-points): from 9 s (bands at 96 k-points) to 42 s (bands at 1,826 k-points) on 16 vCPUs, summing to 3.0 min.", "BoltzTraP2, band interpolation and Boltzmann transport, 3 runs (10 atoms, 6 bands): from 4 s (96 irreducible k-points) to 13 s (1,368 irreducible k-points) on 4 vCPUs (AMD EPYC), summing to 23 s.", "BoltzTraP2, band interpolation and Boltzmann transport (10 atoms, 6 bands, 3,653 irreducible k-points): 39 s on 32 vCPUs (Intel Xeon).", "Together these used 70 vCPU-minutes."]}}